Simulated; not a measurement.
{"formula": "SrSiO3", "space_group": "C2/c", "property": "relaxed structure and ground state", "method": {"name": "MS2", "program": "VASP 6.6.1", "in_general": "The crystal is relaxed with density functional theory in VASP, a plane-wave PAW code, using MS2, a meta-GGA functional, with spin. DFT starts from a learned potential's guess (PET-MAD or PET-OMat) where that lies near the starting structure, and from the starting structure too where the guess goes far. A few collinear magnetic orders are tried wherever a moment survives, and the relaxation keeps the starting symmetry unless such an order lowers it. All this is at 0 K, for perfectly ordered crystals, without zero-point energy, spin–orbit coupling, a Hubbard U or long-range dispersion forces. VASP gives the energies, forces and stresses, and our own optimiser moves the atoms and the cell, with the stress corrected for the finite cutoff. In our tests, runs on one structure settled in states up to 0.17 eV per atom apart, and volumes were up to 8% too small."}, "values": {"volume_Å3_per_atom": 14.89, "density_g_per_cm3": 3.65, "formation_energy_eV_per_atom": -3.068, "band_gap_eV": 5.0, "least_direct_gap_eV": 5.06, "magnetic_order": "none"}, "structure": {"cell": {"a": 12.347, "b": 7.151, "c": 10.883, "beta": 111.67}, "sites": [["Sr", "4c", 0.25, 0.25, 0], ["Sr", "8f", 0.0865, 0.2413, 0.4992], ["Si", "4e", 0, 0.8313, 0.25], ["Si", "8f", 0.1238, 0.4581, 0.2466], ["O", "4e", 0, 0.3676, 0.25], ["O", "8f", 0.0472, 0.0661, 0.8897], ["O", "8f", 0.1072, 0.31, 0.7484], ["O", "8f", 0.1268, 0.4081, 0.105], ["O", "8f", 0.2221, 0.4063, 0.3854]], "relaxed_in": "MS2", "starting_structure": "a measured one from the Crystallography Open Database", "before_relaxation": {"space_group": "C2/c", "cell": {"a": 12.333, "b": 7.146, "c": 10.885, "beta": 111.57}, "sites": [["Sr", "4c", 0.25, 0.25, 0], ["Sr", "8f", 0.0873, 0.2396, 0.4992], ["Si", "4e", 0, 0.8319, 0.25], ["Si", "8f", 0.1241, 0.4574, 0.246], ["O", "4e", 0, 0.369, 0.25], ["O", "8f", 0.0468, 0.0658, 0.8888], ["O", "8f", 0.1072, 0.3097, 0.7495], ["O", "8f", 0.1272, 0.4067, 0.1045], ["O", "8f", 0.222, 0.4059, 0.3832]]}}, "measured": ["Measured at 293 K: a = 12.333 Å, b = 7.146 Å, c = 10.885 Å and β = 111.57° (Nishi, Acta Crystallographica C, 1997; COD 2006166). The relaxed volume is 0.1% larger. In the measured cell, the relaxed fractional coordinates put every atom within 0.03 Å of its measured place."], "notes_on_the_results": {"notes": ["Relaxed SrSiO₃: space group C2/c, 30 atoms in the primitive cell, 14.89 Å³ per atom, 3.65 g/cm³", "Neighbours: Sr1 and Sr2 have 8 O at 2.46 to 2.73 Å. Si1 and Si2 have 4 O at 1.59 to 1.67 Å [SiO₄ tetrahedron, angles 105 to 126°]. O1 and O3 have 2 Si at 1.67 Å (134° apart) and 2 Sr at 2.67 to 2.69 Å. O2, O4 and O5 have 1 Si at 1.59 to 1.60 Å and 3 Sr at 2.46 to 2.73 Å. The shortest Si–Si distance is 3.08 Å and Sr–Si 3.32 Å.", "Formation energy: −3.068 eV per atom, from fcc Sr (space group Fm-3m), Si (space group Fd-3m) and O₂ molecules.", "Magnetism: no moments survive from a start with parallel spins.", "Band gap (MS2): 5.00 eV, indirect, from a point near k = (0.09, 0, 0.3) to Γ. At their nearest, the two edges' k-points lie 0.21 Å⁻¹ apart. The least direct gap is 5.06 eV, at Γ. Here k is in the reciprocal axes of the conventional cell."]}, "run_times": {"this_calculation": ["VASP, MS2 single point (30 atoms, 15 k-points, spin-polarised, light settings): 18 min on 4 vCPUs (AMD EPYC).", "VASP, MS2 single point (30 atoms, 48 k-points): 6.7 min on 16 vCPUs (AMD EPYC).", "The learned potential PET-OMat, finite-difference Hessian to precondition DFT's relaxation (30 atoms): 14 s on 4 vCPUs (AMD EPYC).", "VASP, MS2 relaxation (30 atoms, 15 k-points, 3 steps): 8.3 min on 16 vCPUs (AMD EPYC).", "VASP, MS2 single point with band energies (30 atoms, 24 k-points, bands at 79 k-points): 13 min on 16 vCPUs (AMD EPYC).", "Together these used 8.8 vCPU-hours."]}}